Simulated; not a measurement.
{"material": "amorphous Ge₂₁Te₅₂Se₂₇", "family": "selector and phase-change alloys", "design": {"base": "Te", "second": "Se", "second_percent": 27, "third": "Ge", "third_percent": 21, "fourth": null, "fourth_percent": 0}, "nominal_atomic_percent": {"Ge": 21.0, "Se": 27.0, "Te": 52.0}, "method": "One cell of this glass, which learned potentials quenched from the melt and DFT then relaxed. One cell's values scatter about the glass's. The melts were cooled under a load, which was chosen to bring six trial glasses near their measured densities. So fast a quench leaves more disorder than a real glass has, and the composition may really crystallise or unmix. VASP then calculated the cells in r²SCAN+rVV10 at one k-point, without spin. A cell counts as relaxed if no force is over 0.15 eV/Å. A learned potential proposes how the ions follow a strain or a field, and directions in which it slides are pinned. That can leave one cell's modulus a fifth too high. The moduli are Voigt's averages, an upper bound. Neighbours are counted within 0.4 Å of the sum of their covalent radii but not across four-membered rings, and their means are over the atoms. The mean bond length averages each kind of bond's median. The formation energy is from the elements' crystals and molecules, whose runs had their own cutoff and k-meshes, with no correction. The electrons' responses are plain r²SCAN's. The spectrum is of independent electrons on a finer mesh, with the empty bands raised by HSE06's shift. Tauc's line is fitted where α is 100,000 to 400,000 per cm. The index is at 1550 nm, from that spectrum alone. The index leaves out the defects' absorption, below the Tauc gap or under 0.25 eV in r²SCAN. A nearly gapless cell's index can be a fifth from the others'.", "check_against_measurements": {"summary": "Against measurements on chalcogenide films and glasses, this method's mean error, and its root-mean-square error in a change, were: density 3% low and 4% (32 cases, and 1 with no value); Young's modulus 14% low and 20% (32 cases); index 7% high and 11% (18 cases); dielectric constant κ 4% high and 24% (8 cases, and 2 with no value); Tauc gap 22% low and 29% (27 cases). Over amorphous materials of all sorts, they were 1% high and 2% for 50 bond lengths, and 1% high and 13% for 53 coordination numbers. Between like materials the Tauc gap did no better than predicting no change. There were too few cases to judge dielectric constant κ. No formation energy or thermal conductivity was compared.", "properties": {"density": {"bar": "met", "least_change_taken_as_resolved": "10%"}, "Young's modulus": {"bar": "missed, with an error in a change of 20%, against a bar of 13% and 44% for predicting no change", "least_change_taken_as_resolved": "22%"}, "refractive index": {"bar": "missed, with an error in a change of 11%, against a bar of 3.5% and 22% for predicting no change", "least_change_taken_as_resolved": "13%"}, "mean bond length": {"bar": "missed, with an error in a change of 2.7% among films, against a bar of 2% and 22% for predicting no change", "least_change_taken_as_resolved": "4%"}, "mean coordination number": {"bar": "missed, with an error in a change of 13% (15% among films), against a bar of 10% and 69% for predicting no change", "least_change_taken_as_resolved": "17%"}}, "failed": {"Tauc gap, between like materials": "an error in a change of 29%, against a bar of 9% and 24% for predicting no change"}}, "atoms_in_the_cell": {"Ge": 21, "Se": 27, "Te": 52}, "density_g_per_cm3": 5.005, "youngs_modulus_gpa": 19.296, "mean_coordination": 2.48, "mean_bond_length_angstrom": 2.572, "formation_energy_ev_per_atom": -0.024, "bulk_modulus_gpa": 13.949, "shear_modulus_gpa": 7.6, "failures": [], "structure_from_the_learned_potential": {"cubic_cell_side_angstrom": 14.942, "positions_angstrom": {"Ge": [[6.721, 2.025, 4.075], [8.729, 6.909, 6.254], [1.198, 7.036, 14.16], [1.605, 14.051, 1.656], [12.791, 11.643, 10.218], [13.051, 12.307, 1.855], [6.238, 5.718, 3.921], [3.32, 0.879, 4.619], [2.989, 7.799, 4.261], [4.541, 5.517, 10.228], [3.071, 9.255, 13.028], [3.172, 14.939, 7.979], [7.998, 11.056, 0.875], [13.192, 11.438, 13.686], [13.58, 0.596, 14.652], [14.619, 6.914, 2.667], [2.629, 9.728, 6.541], [4.337, 11.893, 0.264], [0.022, 1.193, 9.805], [1.084, 4.589, 11.528], [9.963, 10.571, 12.251]], "Se": [[13.83, 5.478, 11.572], [14.532, 11.991, 11.85], [5.555, 0.166, 4.994], [2.94, 11.594, 13.29], [14.521, 10.896, 0.626], [5.561, 13.942, 14.745], [2.213, 5.877, 9.882], [9.15, 8.994, 10.633], [1.862, 4.78, 13.76], [4.906, 9.024, 11.564], [12.645, 7.491, 3.864], [2.287, 7.297, 6.464], [11.8, 9.552, 13.355], [7.011, 7.755, 4.792], [0.932, 8.475, 12.298], [1.534, 2.265, 11.296], [2.177, 14.212, 5.912], [13.999, 7.109, 0.313], [4.016, 6.047, 3.049], [2.959, 12.171, 2.17], [10.758, 12.514, 11.151], [4.089, 9.881, 4.639], [9.895, 9.876, 1.52], [13.493, 1.583, 1.883], [3.148, 8.051, 0.134], [2.692, 1.146, 2.349], [1.177, 8.704, 3.028]], "Te": [[1.064, 14.734, 14.132], [9.051, 0.295, 9.686], [11.034, 4.135, 1.637], [10.979, 11.655, 3.331], [12.693, 2.368, 12.984], [13.136, 13.487, 8.386], [7.241, 12.949, 2.494], [5.225, 6.665, 8.008], [8.763, 6.677, 13.965], [12.67, 0.518, 10.781], [11.822, 13.53, 14.694], [5.713, 9.784, 1.074], [5.658, 6.679, 12.29], [7.463, 4.78, 1.785], [5.176, 3.012, 10.603], [12.684, 9.115, 9.463], [5.618, 2.711, 1.814], [8.662, 10.785, 5.366], [1.508, 13.96, 9.713], [9.215, 1.21, 4.114], [2.992, 2.663, 8.086], [7.933, 11.401, 9.304], [3.66, 10.799, 8.622], [6.326, 10.469, 7.31], [14.69, 2.532, 7.576], [11.955, 2.514, 7.25], [10.379, 8.9, 6.415], [8.724, 0.478, 12.52], [11.828, 13.919, 5.048], [5.729, 14.6, 8.619], [10.616, 12.671, 7.212], [10.463, 6.819, 1.273], [13.421, 5.972, 9.082], [6.612, 3.956, 5.822], [0.239, 10.723, 6.436], [0.586, 4.523, 2.985], [10.957, 4.247, 9.232], [7.896, 6.337, 8.689], [12.443, 5.435, 5.484], [5.5, 13.057, 10.855], [14.625, 13.655, 3.411], [2.932, 3.327, 5.405], [6.129, 3.588, 13.139], [13.704, 3.968, 0.829], [8.028, 11.901, 13.371], [8.945, 0.034, 1.696], [10.391, 6.835, 11.767], [8.879, 3.139, 13.002], [0.394, 9.66, 9.001], [8.444, 2.802, 8.863], [9.755, 4.771, 5.184], [4.291, 14.853, 12.698]]}}, "structure_relaxed_by_dft": {"cubic_cell_side_angstrom": 15.059, "positions_angstrom": {"Ge": [[6.73, 2.034, 4.115], [8.789, 6.989, 6.249], [1.322, 7.108, 14.339], [1.478, 14.173, 1.672], [13.006, 11.664, 10.355], [13.03, 12.379, 1.943], [6.244, 5.739, 4.029], [3.242, 0.905, 4.558], [3.06, 7.829, 4.35], [4.606, 5.561, 10.392], [3.14, 9.364, 13.202], [3.146, 0.049, 7.947], [8.177, 11.26, 0.67], [13.306, 11.511, 13.837], [13.556, 0.556, 14.757], [14.721, 6.92, 2.741], [2.715, 9.859, 6.559], [4.383, 12.181, 0.189], [0.04, 1.299, 9.841], [1.168, 4.671, 11.658], [10.197, 10.484, 12.247]], "Se": [[14.007, 5.497, 11.764], [14.706, 12.03, 12.01], [5.476, 0.153, 4.884], [3.044, 11.742, 13.305], [14.569, 10.99, 0.71], [5.577, 14.209, 14.677], [2.276, 5.979, 10.008], [9.561, 8.843, 10.62], [1.955, 4.833, 13.9], [4.922, 8.99, 11.703], [12.722, 7.76, 3.797], [2.392, 7.43, 6.596], [12.004, 9.556, 13.468], [6.995, 7.812, 4.875], [0.974, 8.565, 12.509], [1.525, 2.334, 11.401], [2.095, 14.379, 5.895], [14.219, 7.117, 0.37], [4.051, 6.107, 3.089], [2.959, 12.37, 2.092], [10.948, 12.508, 11.256], [4.109, 9.959, 4.618], [10.042, 10.069, 1.427], [13.467, 1.571, 1.883], [3.233, 8.188, 0.214], [2.553, 1.183, 2.307], [1.223, 8.653, 3.099]], "Te": [[0.916, 14.793, 14.248], [9.127, 0.1, 9.756], [11.089, 4.256, 1.555], [10.896, 11.764, 3.412], [12.68, 2.323, 13.091], [13.343, 13.507, 8.527], [7.476, 13.296, 2.146], [5.381, 6.762, 8.174], [8.843, 6.716, 13.971], [12.874, 0.454, 10.893], [11.831, 13.532, 14.826], [5.805, 10.187, 1.175], [5.64, 6.645, 12.531], [7.509, 4.896, 1.869], [5.241, 3.04, 10.609], [12.916, 9.167, 9.583], [5.719, 2.793, 1.833], [8.585, 10.99, 5.513], [1.559, 14.175, 9.802], [9.196, 1.159, 4.307], [2.972, 2.713, 8.076], [8.055, 11.499, 9.533], [3.8, 11.083, 8.564], [6.449, 10.278, 7.729], [14.707, 2.501, 7.512], [12.017, 2.152, 7.397], [10.343, 9.089, 6.455], [8.751, 0.34, 12.604], [11.845, 13.994, 5.176], [5.695, 14.742, 8.568], [10.799, 12.749, 7.415], [10.5, 6.943, 1.148], [13.475, 5.897, 9.31], [6.611, 3.959, 5.894], [0.331, 10.887, 6.575], [0.213, 4.441, 3.227], [11.098, 4.129, 9.213], [8.05, 6.205, 8.681], [12.43, 6.135, 5.739], [5.366, 13.281, 10.851], [14.612, 13.809, 3.465], [2.877, 3.348, 5.391], [6.154, 3.472, 13.185], [13.755, 3.961, 0.794], [7.989, 11.548, 13.152], [9.242, 0.339, 1.707], [10.57, 6.743, 11.816], [8.9, 3.025, 13.04], [0.519, 9.677, 9.094], [8.578, 2.564, 8.812], [9.989, 4.946, 5.199], [4.125, 15.005, 12.701]]}}, "run_times": ["melt and quench on a learned NEP in LAMMPS, and an anneal on PET-MAD-S 1.6, 6 runs (100 atoms): 1,577 to 1,668 s each on 4 vCPUs (AMD EPYC).", "r²SCAN+rVV10 relaxation in VASP, 6 runs (100 atoms): 737 to 2,432 s each on 16 vCPUs (AMD EPYC, Intel Xeon).", "r²SCAN response to a field in VASP, 3 runs (100 atoms): 1,748 to 6,443 s each on 16 vCPUs (AMD EPYC, Intel Xeon).", "r²SCAN+rVV10 force constants in VASP, 3 runs (100 atoms): 665 to 1,038 s each on 16 vCPUs (AMD EPYC).", "r²SCAN+rVV10 elastic constants in VASP, 6 runs (100 atoms): 879 to 2,430 s each on 16 vCPUs (AMD EPYC, Intel Xeon).", "HSE06 levels in VASP, 4 runs (100 atoms): 257 to 323 s each on 16 vCPUs (AMD EPYC).", "r²SCAN optical spectrum in VASP, 4 runs (100 atoms): 539 to 3,117 s each on 16 vCPUs (AMD EPYC, Intel Xeon).", "r²SCAN response to a field in VASP, with no result: 185 s on 16 vCPUs (AMD EPYC)."]}